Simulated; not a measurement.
{"formula": "Ag6Al", "space_group": "R-3", "property": "orbital make-up of the electronic states", "method": {"name": "r²SCAN, with Löwdin's projections of the states", "program": "our DFT code", "known_error": "In our tests on 61 crystals, our DFT code and VASP agreed within 0.05 eV on a centre and 1 point on a share nine times in ten, but another choice of orbitals often changes a share by 10 to 60% of itself, and typically moves a centre by 0.1 eV, or by 0.3 for an early metal's d and 0.7 for a metal's p."}, "notes": ["Our DFT code projects the states on free atoms' orbitals, made orthogonal by Löwdin's method, and our own script averages over energy, so counts and shares are approximate.", "A shell's centre is the mean energy of the middle 80% of its filled states, over all its element's atoms, and its marks are the means around their 10% and 90% points. Its count includes its share of the bonds, so a formally empty shell has one too.", "Energies are from the Fermi level, and states are counted down to −12 eV, or −17 for Al 3p. A shell may have gaps between its marks, so its centre is a mean and needn't be a level. Weight in a distant band can pull a mark far out, and the centre too.", "Densities of states are of both spins, and are converged to about 5%, except beside narrow peaks and in dips. Those at the Fermi level are averaged over about 0.1 eV, so beside a steep edge they take in its tail."], "caution": "Some of these results are doubtful; see the notes after them.", "structure": {"cell": {"a": 7.629, "c": 7.059}, "sites": [["Ag", "18f", 0.0508, 0.2384, 0.6705], ["Al", "3a", 0, 0, 0]], "relaxed_in": "r²SCAN", "starting_structure": "a calculated one from the Alexandria database"}, "values": {"filled_shells": {"Ag 4d": {"electrons_per_atom": 9.8, "centre_eV": -5.0, "lower_mark_eV": -6.4, "upper_mark_eV": -3.6}, "Al 3p": {"electrons_per_atom": 2.7, "centre_eV": -3.33, "lower_mark_eV": -6.5, "upper_mark_eV": -0.5}}, "states_at_the_fermi_level_per_eV_per_atom": 0.27, "mean_states_per_eV_per_atom_in_ranges_from_the_fermi_level": {"−1.5 to 0 eV": 0.28, "−0.3 to 0 eV": 0.28, "0 to 0.3 eV": 0.28, "0 to 1.5 eV": 0.25}, "shares_at_the_fermi_level_percent": {"Al 3p": 30, "Ag 4d": 15, "the rest": 56}, "states_at_the_fermi_level_per_eV_per_atom_of_its_element": {"Ag 4d": 0.047, "Al 3p": 0.57}}, "ground_state": {"method": "r²SCAN", "program": "our DFT code", "energy_above_hull_meV_per_atom": 24, "magnetic_order": "none"}, "notes_on_the_results": {"notes": ["Within 1.5 eV of the Fermi level the density of states, per eV and atom and averaged over about 0.1 eV, is highest (0.30) at +1.10 eV. Within 1.5 eV of the Fermi level it is lowest (0.20) at +0.55 eV.", "The rest of the states lies in shells that aren't named, such as most elements' outer s, or in no orbital, as between the atoms. At the Fermi level it is so large that the named shells are a poor description. Most metals' empty p shells aren't projected on, so their neighbours' counts and shares take in part of that weight."]}, "run_times": {"this_property": ["Our DFT code, r²SCAN single point with density of states (7 atoms, 8×8×8 k-mesh, 14×14×14 k-mesh for the density of states): 18 s on 16 vCPUs (AMD EPYC)."]}}